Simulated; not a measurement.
{"title": "The residual resistivity of PdAl (B20) with Al on sites of Pd, 6.2 for each 100 of all its sites, which is 12% of its Pd sites", "composition, at.%": {"Al": 56.2, "Pd": 43.8}, "the perfect crystal": "PdAl (B20), P2_13 (198)", "series": ["The residual resistivity of PdAl (B20) with Al on sites of Pd", "The residual resistivity of PdAl (B20) with defects, about 6 for each 100 of all the crystal's sites", "The residual resistivity of aluminides with Al on sites of the other element, about 6 for each 100 of all the crystal's sites"], "method": "The Kubo–Greenwood formula, summed by our own script on the levels and velocities of plane-wave PAW DFT in VASP 6.6.1, in r²SCAN, PBEsol and LDA, all on structures that PBEsol relaxed at 400 eV on 2×2×2 k-points. Each method has one self-consistent run on each cell, on 8 other inequivalent k-points, at 400 eV, with a Gaussian smearing of 0.1 eV and the PBE PAW datasets Al and Pd. These cells have no spin, since PBEsol, begun with parallel moments, had kept none over 0.15 μB by the end of its relaxation, though its iterations can lose weak ones. A periodic cell conducts perfectly by itself, so each one's conductivity, as a mean over directions, was summed with an added scattering rate η of 0.1 to 0.5 eV (a Lorentzian's half width), and fitted to 1/(ρ + aη) + cη. The result is the cells' mean ρ, and the extrapolation is our own. The atoms are at rest, so it leaves out phonons, as well as grain boundaries, surfaces, spin–orbit coupling and localisation beyond the cell.", "structures found by": "Three supercells of different shapes each had 96 Al and 96 Pd sites. In each, 12 random Pd atoms were replaced by Al. Each cell was shaken and relaxed on the learned potential PET-MAD, and PBEsol then relaxed its atoms and its cell. The disorder is frozen in, and wasn't annealed. We didn't calculate whether the crystal would hold so much, or would hold it in this form, so a real film may instead have other defects, clusters or a second phase.", "our tests": "We compared about 680 of our results with about 3 defects for each 100 sites, in PBEsol, with the dilute limit by another method and program, which they needn't match exactly. In hosts with ample carriers, about 530 defects with no spin gave a median of 0.99 times that limit, with four fifths between 0.78 and 1.22 times, and all between 0.3 and 2.5. Another 70 weak scatterers, whose limit is under 5 µΩ·cm, gave 0.8 to 2.3 times, and 34 that were run with spin 0.2 to 1.9. In semimetals and other hosts with few carriers, 46 gave 0.1 to 3.3 times. That leaves out the cases that we call unresolved and ten whose guests lay in another place, and no larger amount was compared. The functionals share these errors, so their spread is no bound on them.", "lab check": "This method narrowly passed its lab check on crystals. r²SCAN (or PBEsol, for three with moments) was off by a factor of 1.32 on average, where our limit for passing is 1.35, against the measured residual resistivities of 21 crystals with 2 to 26% of vacancies or solutes. It gave 0.6 to 1.3 times the measured value, but 3.5 times for one nitride whose perfect crystal is unstable. It put in the right order all ten pairs that differ only in amount, and whose measured values differ by over 20%. None had interstitials or exchanged atoms, and none was of NiAl, TiN, Ru, Mo, Rh or Ir.", "doubts": ["Some of these results are doubtful; see the notes after them."], "results": {"r²SCAN": {"the residual resistivity, in µΩ·cm": 72.7, "the same from each cell alone, µΩ·cm": [51.3, 79.0, 87.7], "the same from η of 0.2 to 0.6 eV, µΩ·cm": 78.3, "the same for the perfect crystal, which should give zero, µΩ·cm": 2.8, "states at the Fermi level, per eV and atom": 0.25, "the perfect crystal's states there": 0.25}, "PBEsol": {"the residual resistivity, in µΩ·cm": 73.2, "the same from each cell alone, µΩ·cm": [52.1, 80.0, 87.4], "the same from η of 0.2 to 0.6 eV, µΩ·cm": 78.7, "the same for the perfect crystal, which should give zero, µΩ·cm": 3.3, "states at the Fermi level, per eV and atom": 0.26, "the perfect crystal's states there": 0.26}, "LDA": {"the residual resistivity, in µΩ·cm": 73.2, "the same from each cell alone, µΩ·cm": [52.2, 80.2, 87.0], "the same from η of 0.2 to 0.6 eV, µΩ·cm": 78.6, "the same for the perfect crystal, which should give zero, µΩ·cm": 3.3, "states at the Fermi level, per eV and atom": 0.26, "the perfect crystal's states there": 0.26}}, "the methods' range, as % of their mean": 1, "the resistivity over the number of defects for each 100 of all the sites, µΩ·cm": {"r²SCAN": 12, "PBEsol": 12, "LDA": 12}, "each element's rough share of the states at the Fermi level within the atoms' spheres, in r²SCAN, %": {"Al": 21, "Pd": 79}, "the relaxed cells, in PBEsol": {"density, g/cm³": 7.06, "the perfect crystal's density, g/cm³": 7.78, "swelling over the perfect crystal with as many sites, % by volume (unsure by 0.5 points or more)": 1.9, "the largest principal strain of any cell against the perfect crystal, at equal volumes, % (unsure by up to 2 points)": 0.3, "rms move of the atoms from their sites, Å": 0.11, "shortest and typical distance from an atom of the first element to the nearest of the second, Å": {"Pd–Pd": [2.88, 2.96], "Pd–Al": [2.46, 2.52], "Al–Al": [2.6, 2.74]}}, "the first cell": {"vectors, Å": [[-0.023, -9.763, -9.755], [0.006, -9.782, 9.774], [-14.623, -0.013, -0.021]], "atoms, Å": [["Al", -5.64, -10.55, 4.12], ["Al", -6.55, -13.89, 1.66], ["Al", -7.95, -11.52, 0.71], ["Al", -8.9, -13.0, 3.17], ["Al", -5.47, -5.76, -0.7], ["Al", -6.59, -9.01, -3.19], ["Al", -8.11, -6.59, -4.25], ["Al", -9.03, -8.19, -1.82], ["Al", -8.04, -5.63, -1.73], ["Al", -5.64, -5.66, 4.17], ["Al", -6.41, -9.04, 1.74], ["Al", -8.0, -6.52, 0.9], ["Al", -8.99, -8.04, 3.34], ["Al", -9.04, -9.01, 0.78], ["Al", -5.6, -15.28, -0.77], ["Al", -6.53, -9.11, 6.46], ["Al", -8.06, -6.57, 5.68], ["Al", -9.13, -17.83, -1.7], ["Al", -6.61, -17.77, -0.76], ["Al", -5.59, -10.52, 8.91], ["Al", -6.59, -4.14, -3.35], ["Al", -8.09, -11.45, 5.6], ["Al", -9.08, -3.06, -1.79], ["Al", -6.57, -3.24, -0.71], ["Al", -5.69, -10.49, -5.5], ["Al", -6.56, -4.26, 1.8], ["Al", -8.16, -1.64, 0.67], ["Al", -8.96, -3.22, 3.15], ["Al", -5.64, -11.44, -8.02], ["Al", -5.59, -10.5, -0.74], ["Al", -6.61, -13.9, -3.2], ["Al", -8.09, -11.49, -4.13], ["Al", -9.0, -12.99, -1.71], ["Al", -5.61, -15.43, 4.09], ["Al", -6.64, -8.87, -7.99], ["Al", -8.14, -16.27, 0.77], ["Al", -9.0, -8.12, -6.6], ["Al", -0.76, -10.53, 4.2], ["Al", -1.77, -13.8, 1.7], ["Al", -3.21, -11.44, 0.75], ["Al", -4.12, -13.0, 3.22], ["Al", -0.72, -5.55, -0.74], ["Al", -1.74, -8.95, -3.37], ["Al", -3.22, -6.57, -4.15], ["Al", -4.28, -8.11, -1.72], ["Al", -1.73, -8.09, -0.73], ["Al", -0.73, -5.56, 4.0], ["Al", -1.68, -9.01, 1.86], ["Al", -3.19, -6.5, 0.82], ["Al", -4.07, -8.11, 3.22], ["Al", -0.81, -15.38, -0.73], ["Al", -1.69, -9.17, 6.6], ["Al", -3.33, -6.58, 5.59], ["Al", -3.99, -8.14, 8.02], ["Al", -0.72, -6.67, 6.54], ["Al", -0.73, -0.76, -0.75], ["Al", -1.67, -4.17, -3.18], ["Al", -3.21, -11.5, 5.66], ["Al", -4.0, -3.26, -1.75], ["Al", -0.79, -10.43, -5.78], ["Al", -1.68, -4.11, 1.68], ["Al", -3.11, -1.71, 0.72], ["Al", -4.07, -3.25, 3.23], ["Al", -0.79, -10.66, -0.61], ["Al", -1.81, -13.94, -3.25], ["Al", -3.33, -11.43, -4.17], ["Al", -4.12, -12.93, -1.69], ["Al", -0.71, -11.49, -3.21], ["Al", -0.76, -5.61, -5.45], ["Al", -1.81, -9.14, -8.12], ["Al", -3.32, -16.34, 0.69], ["Al", -4.16, -8.06, -6.6], ["Al", -0.8, -16.42, 1.8], ["Al", -10.48, -10.4, 4.18], ["Al", -11.48, -14.06, 1.63], ["Al", -13.1, -11.57, 0.87], ["Al", -14.0, -13.03, 3.22], ["Al", -11.47, -12.97, 4.18], ["Al", -10.49, -11.52, 1.71], ["Al", -10.59, -5.68, -0.67], ["Al", -11.4, -9.0, -3.27], ["Al", -12.93, -6.58, -4.11], ["Al", -13.78, -8.02, -1.75], ["Al", -10.5, -5.65, 4.11], ["Al", -11.63, -8.98, 1.71], ["Al", -12.93, -6.6, 0.74], ["Al", -13.89, -8.1, 3.19], ["Al", -10.54, -15.38, -0.78], ["Al", -11.46, -8.99, 6.57], ["Al", -12.83, -6.53, 5.57], ["Al", -13.86, -17.91, -1.61], ["Al", -10.5, -10.52, 8.99], ["Al", -11.42, -4.16, -3.06], ["Al", -13.01, -11.39, 5.68], ["Al", -13.83, -3.19, -1.67], ["Al", -10.49, -10.57, -5.69], ["Al", -11.37, -4.17, 1.66], ["Al", -12.93, -1.68, 0.74], ["Al", -13.83, -3.22, 3.17], ["Al", -10.38, -10.55, -0.83], ["Al", -11.46, -13.9, -3.19], ["Al", -12.85, -11.53, -4.28], ["Al", -13.92, -13.11, -1.64], ["Al", -12.9, -10.56, -1.71], ["Al", -10.47, -5.77, -5.65], ["Al", -11.44, -9.04, -8.1], ["Al", -12.89, -16.39, 0.77], ["Al", -13.82, -8.13, -6.49], ["Pd", -9.08, -13.85, 0.73], ["Pd", -8.12, -10.46, 3.03], ["Pd", -6.59, -12.93, 4.13], ["Pd", -5.58, -11.49, 1.72], ["Pd", -9.03, -9.1, -4.22], ["Pd", -6.74, -8.01, -0.67], ["Pd", -5.73, -6.56, -3.14], ["Pd", -8.05, -5.64, 3.25], ["Pd", -6.56, -8.06, 4.17], ["Pd", -5.56, -6.64, 1.76], ["Pd", -9.02, -9.03, 5.65], ["Pd", -8.04, -15.43, -1.67], ["Pd", -5.65, -16.45, -3.04], ["Pd", -9.12, -13.92, 5.57], ["Pd", -8.0, -10.43, 8.04], ["Pd", -5.63, -11.59, 6.64], ["Pd", -8.88, -4.16, 0.51], ["Pd", -7.96, -10.54, -6.67], ["Pd", -6.58, -12.92, -5.65], ["Pd", -9.05, -13.92, -4.14], ["Pd", -8.01, -10.51, -1.69], ["Pd", -6.57, -12.93, -0.76], ["Pd", -5.63, -11.48, -3.13], ["Pd", -8.97, -18.78, 0.68], ["Pd", -8.03, -15.39, 3.14], ["Pd", -6.59, -8.03, -5.6], ["Pd", -5.64, -16.36, 1.64], ["Pd", -4.14, -13.89, 0.73], ["Pd", -3.17, -10.53, 3.2], ["Pd", -1.74, -12.96, 4.21], ["Pd", -0.78, -11.48, 1.8], ["Pd", -4.17, -8.99, -4.16], ["Pd", -3.12, -5.73, -1.69], ["Pd", -0.74, -6.65, -3.07], ["Pd", -4.03, -9.01, 0.69], ["Pd", -3.14, -5.6, 3.18], ["Pd", -1.68, -7.98, 4.29], ["Pd", -0.73, -6.64, 1.65], ["Pd", -4.13, -9.09, 5.6], ["Pd", -3.13, -15.43, -1.76], ["Pd", -1.71, -17.79, -0.66], ["Pd", -4.15, -4.19, -4.16], ["Pd", -3.16, -10.56, 8.07], ["Pd", -1.68, -3.18, -0.73], ["Pd", -0.72, -11.54, 6.64], ["Pd", -4.26, -4.05, 0.71], ["Pd", -3.33, -10.53, -6.64], ["Pd", -1.71, -12.85, -5.53], ["Pd", -0.7, -1.74, 1.7], ["Pd", -4.22, -13.92, -4.14], ["Pd", -3.03, -10.38, -1.75], ["Pd", -1.75, -12.95, -0.79], ["Pd", -4.31, -9.09, -9.07], ["Pd", -3.09, -15.41, 3.12], ["Pd", -1.71, -7.99, -5.76], ["Pd", -13.99, -14.06, 0.78], ["Pd", -12.83, -10.63, 3.2], ["Pd", -13.92, -9.22, -4.07], ["Pd", -12.91, -5.63, -1.7], ["Pd", -11.42, -8.19, -0.71], ["Pd", -10.41, -6.58, -3.12], ["Pd", -13.98, -9.07, 0.6], ["Pd", -12.89, -5.63, 3.12], ["Pd", -11.49, -8.07, 4.14], ["Pd", -10.43, -6.73, 1.7], ["Pd", -13.94, -8.95, 5.64], ["Pd", -13.01, -15.44, -1.76], ["Pd", -11.48, -17.84, -0.71], ["Pd", -10.51, -16.33, -3.16], ["Pd", -13.79, -13.91, 5.62], ["Pd", -12.89, -10.51, 8.06], ["Pd", -11.42, -3.16, -0.69], ["Pd", -10.55, -11.49, 6.49], ["Pd", -13.86, -4.17, 0.73], ["Pd", -12.92, -10.51, -6.62], ["Pd", -11.43, -13.0, -5.67], ["Pd", -10.46, -1.74, 1.69], ["Pd", -13.98, -13.94, -4.13], ["Pd", -11.53, -12.81, -0.66], ["Pd", -10.53, -11.49, -3.17], ["Pd", -13.97, -8.98, -8.98], ["Pd", -12.94, -15.38, 3.22], ["Pd", -11.47, -8.08, -5.61], ["Pd", -10.49, -16.41, 1.71]]}, "notes_on_the_results": {"doubts": ["In r²SCAN the cells differ so much that the value is over 15% unsure."]}, "run_times": ["relaxations with the learned potential PET-MAD, and not DFT, 4 runs (192 atoms): 39 to 53 s each on 4 vCPUs (AMD EPYC).", "PBEsol test for moments, in VASP, 4 runs (192 atoms): 954 to 1,213 s each on 32 vCPUs (AMD EPYC, Intel Xeon).", "PBEsol relaxation, in VASP, 4 runs (192 atoms): 809 to 2,516 s each on 32 vCPUs (AMD EPYC, Intel Xeon).", "r²SCAN single point with optical matrix elements, in VASP, 6 runs (192 atoms): 1,023 to 2,420 s each on 32 vCPUs (AMD EPYC, Intel Xeon).", "PBEsol single point with optical matrix elements, in VASP, 6 runs (192 atoms): 766 to 1,289 s each on 32 vCPUs (AMD EPYC, Intel Xeon).", "LDA single point with optical matrix elements, in VASP, 6 runs (192 atoms): 774 to 1,459 s each on 32 vCPUs (AMD EPYC, Intel Xeon)."]}